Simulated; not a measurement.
{"formula": "CaNpCl6", "space_group": "R-3", "property": "band gap", "method": {"name": "HSE06, without phonons or spin–orbit coupling", "program": "dft", "known_error": "We have no test on such magnets, and in our tests on four magnetic dioxides of actinides HSE06 missed the measured gap by 0.3 eV on average."}, "notes": ["The least direct gap is taken within one spin.", "Spin–orbit coupling, which is left out, splits a partly filled f shell, and may change this gap markedly.", "Coordinates of k are in the reciprocal axes of the conventional cell.", "The remaining notes are on the crystal's structure and ground state.", "A partly filled 5f shell has several states in r²SCAN, and a calculation can end in one that is up to 0.1 eV per atom above the lowest, with another gap and another ranking of the magnetic orders.", "The ground state's moments on neptunium are the spins alone, without the orbital moments that spin–orbit coupling brings. The real moments on neptunium, and their order, may be quite different, or they may vanish.", "r²SCAN puts the filled 5f levels of neptunium too high and the empty ones too low, so the real gap may be much wider than r²SCAN's, as it was by 1.5 to 2 eV in our tests of three dioxides.", "r²SCAN+rVV10 can choose the wrong magnetic order, or give one to a crystal that really has none."], "caution": "The crystal's structure or ground state is in some doubt; see the notes after the results.", "values": {"band_gap_eV": 3.5, "gap_type": "indirect", "valence_top_at": "Γ", "conduction_bottom_at": "zone-boundary point k = (0.5, 0, 0.5)", "least_direct_gap_eV": 3.56, "least_direct_gap_at": "zone-boundary point k = (0.5, 0, 0.5)", "band_gap_with_spin_orbit_eV": null}, "structure": {"cell": {"a": 6.505, "c": 18.397}, "sites": [["Ca", "3a", 0, 0, 0], ["Np", "3b", 0, 0, 0.5], ["Cl", "18f", 0.0115, 0.3328, 0.2485]], "relaxed_in": "r²SCAN+rVV10", "starting_structure": "a calculated one from the Alexandria database"}, "ground_state": {"method": "r²SCAN+rVV10", "program": "dft", "energy_above_hull_meV_per_atom": 0, "band_gap_eV": 1.76, "band_gap_with_spin_orbit_eV": 1.6, "magnetic_order": "ferromagnetic", "kind_of_order_is_decided_in_this_method": false}, "notes_on_the_results": {"notes": ["Both edges belong to the majority spin.", "HSE06 with spin–orbit coupling isn't set up here for magnets. The change that the coupling makes in r²SCAN+rVV10 would leave a gap of 3.34 eV, but what it does to this partly filled shell there needn't hold in HSE06.", "The remaining notes are on the crystal's structure and ground state.", "The magnetic order is undecided, since the lowest states are too close to rank with confidence.", "The gap depends on the order: in r²SCAN+rVV10 and on the same k-points, another state, with opposed spins and no net moment, has a gap that is 0.06 eV wider."]}, "run_times": {"this_property": ["HSE06 single point with band energies, 2 runs (8 atoms, 50 k-points, bands at 3 k-points, spin-polarised): 3.1 to 3.8 min each on 16 vCPUs (Intel Xeon).", "PBEsol+U single point, 7 runs (8 atoms, 16 k-points, spin-polarised): 7 to 80 s each on 4 vCPUs (Intel Xeon), summing to 5.5 min.", "PBEsol+U search for the lowest filling of the orbitals (8 atoms, 16 k-points, spin-polarised, light settings): 72 s on 4 vCPUs (Intel Xeon).", "Together these used 2.3 vCPU-hours."]}}